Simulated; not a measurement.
{"formula": "CaYMg2Au4", "space_group": "R-3m", "property": "relaxed structure and formation energy", "method": {"name": "r²SCAN", "program": "our DFT code", "known_error": "On alloys and other crystals with few anions or none in our tests, it missed measured formation enthalpies by 0.05 eV per atom and volumes by 1.5% on average. Its competing phases and elements may have used any of our builds. Put on one zero, their energies agreed within 0.13 meV per atom in nine of ten, but about one magnetic run in fifty ended in another state."}, "notes": ["A learned potential took the relaxation's first steps, and DFT finished it. No distortion of lower symmetry was looked for, except any that an order of spins or orbitals brings, so the crystal may be unstable against one.", "The values with spin–orbit coupling rest on a further run, with no atom moved. All the others leave it out. In our tests on six compounds, our DFT code and VASP differed by 0.01 eV per atom on average in the coupling's effect on the formation energy.", "The hull is built from a list of measured and predicted phases of these elements, in the same method. Most of those were relaxed by a learned potential and then loosely by DFT, which in a few left the potential's cell as it was.", "In our tests the cohesive energies of 22 transition metals missed by 0.4 eV per atom on average, and a compound carries its elements' errors in proportion.", "The states at the Fermi level are averaged over about 0.1 eV.", "A label such as Au1 counts that element's sites, in the structure's order.", "Our list of phases has no other structure of this formula, so none was compared."], "structure": {"cell": {"a": 4.893, "c": 23.85}, "sites": [["Ca", "3a", 0, 0, 0], ["Y", "3b", 0, 0, 0.5], ["Mg", "6c", 0, 0, 0.2511], ["Au", "6c", 0, 0, 0.1276], ["Au", "6c", 0, 0, 0.3763]], "relaxed_in": "r²SCAN", "before_relaxation": {"source": "a calculated one from the Alexandria database", "space_group": "R-3m", "cell": {"a": 4.948, "c": 23.943}, "sites": [["Ca", "3a", 0, 0, 0], ["Y", "3b", 0, 0, 0.5], ["Mg", "6c", 0, 0, 0.2507], ["Au", "6c", 0, 0, 0.1278], ["Au", "6c", 0, 0, 0.3756]]}}, "values": {"formation_energy_eV_per_atom": -0.741, "energy_above_hull_meV_per_atom": 34, "cohesive_energy_eV_per_atom": 3.66, "band_gap_eV": 0.0, "states_at_fermi_level_per_eV_per_atom": 0.53, "unenhanced_sommerfeld_coefficient_mJ_per_K2_per_mol_of_atoms": 1.26, "density_g_per_cm3": 9.72, "volume_Å3_per_atom": 20.61, "magnetic_order": "none", "formation_energy_with_spin_orbit_eV_per_atom": -0.755, "band_gap_with_spin_orbit_eV": 0.0, "states_at_fermi_level_with_spin_orbit_per_eV_per_atom": 0.44, "dimensions_of_bonding": 3, "is_polar": false, "nearest_neighbours_Å": {"Mg–Au": 2.95, "Y–Au": 2.95, "Ca–Au": 3.0}, "neighbours": {"Ca": "8 Au (6 at 3.00 and 2 at 3.04 Å) and 6 Mg at 3.44 Å", "Y": "8 Au (2 at 2.95 and 6 at 2.98 Å) and 6 Mg at 3.47 Å", "Mg": "8 Au at 2.95 to 3.02 Å, 3 Ca at 3.44 Å and 3 Y at 3.47 Å", "Au1": "4 Mg (1 at 2.95 and 3 at 3.02 Å), 3 Y at 2.98 Å, 1 Ca at 3.04 Å and 6 Au (3 at 3.39 and 3 at 3.47 Å)", "Au2": "1 Y at 2.95 Å, 4 Mg (3 at 2.98 and 1 at 2.99 Å), 3 Ca at 3.00 Å and 6 Au (3 at 3.47 and 3 at 3.49 Å)"}, "lowest_mixture_of_other_formulas": [{"formula": "YMgAu2", "space_group": "P6_3/mmc", "share_of_atoms": 0.5, "formation_energy_eV_per_atom": -0.819, "structure_is_from": "OQMD"}, {"formula": "MgAu", "space_group": "Pm-3m", "share_of_atoms": 0.25, "formation_energy_eV_per_atom": -0.61, "structure_is_from": "the Materials Project"}, {"formula": "CaAu", "space_group": "P2_1/m", "share_of_atoms": 0.25, "formation_energy_eV_per_atom": -0.853, "structure_is_by_analogy": true}], "energy_above_that_mixture_meV_per_atom": 34}, "notes_on_the_results": {"notes": ["The formation energy is relative to fcc Ca, hcp Y (ferromagnetic in r²SCAN, unlike the real metal; the moments lower that metal by about 40 meV per Y atom), hcp Mg and fcc Au.", "No lower state came from starting with parallel spins."]}, "run_times": {"relaxation_and_ground_state": ["The learned potential PET-MAD, first guess at the structure, which DFT may not use (8 atoms): 12 s on 4 vCPUs (AMD EPYC).", "Our DFT code, r²SCAN single point, 5 runs (8 atoms): from 7 s (64 k-points, spin-polarised) to 14 s (500 k-points) on 4 vCPUs, summing to 52 s.", "Our DFT code, r²SCAN relaxation (8 atoms, 256 k-points, 5 steps): 6 s on 16 vCPUs (AMD EPYC).", "Our DFT code, r²SCAN single point with band energies (8 atoms, 256 k-points, bands at 154 k-points): 9 s on 16 vCPUs (AMD EPYC).", "Our DFT code, r²SCAN single point with density of states (8 atoms, 108 k-points, 864-point k-mesh for the density of states): 14 s on 4 vCPUs (AMD EPYC).", "Our DFT code, r²SCAN+SOC single point with density of states (8 atoms, 108 k-points, 864-point k-mesh for the density of states): 17 s on 16 vCPUs (AMD EPYC).", "Together these used 14 vCPU-minutes."]}}